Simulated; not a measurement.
{"formula": "Y3Ni2Cu4", "space_group": "C2/m", "property": "optical response and colour of a metal", "method": {"name": "r²SCAN", "program": "dft", "known_error": "In our tests on 21 metals, its reflectance near 633 nm missed the measured one by 4 percentage points in the median, but by 19 to 28 in copper, TiN and AuAl₂, and in an earlier test by 38 in VN."}, "notes": ["The spectrum is that of independent particles, without local fields or spin–orbit coupling. The free electrons' damping isn't calculated, but taken as 0.1 eV. The transitions between bands are smeared by 0.1 eV, and their lifetimes, which would smooth peaks and dips, are left out.", "A reflectance is a flat surface's at normal incidence, and the colour is that of its mirror reflection in daylight. They and ε are means over polarisations. The film is free-standing and has that mean ε, and the sunlight is AM1.5G. The sphere is far smaller than the wavelength, and a value for a range is a mean over photon energy.", "r²SCAN puts the filled d bands of Cu too high, so any transitions from them begin too low, in a true metal by some tenths of an eV.", "The lowest plasmon is taken as the first energy at which ε₁ rises through zero with an ε₂ under 2, or under 5 if that zero is sharp. The strongest peak of energy loss can lie far higher. Over 8 eV ε₁ often grazes zero, so the plasmon can be many eV wide, and another zero could have counted. Its energy hasn't been tested against measurement."], "values": {"unscreened_plasma_energy_of_free_electrons_eV": 4.34, "least_unscreened_plasma_energy_over_polarisations_eV": 3.64, "polarisation_of_plasmon_and_onset": "in the direction in which the crystal conducts best", "lowest_plasmon_eV": 12.4, "interband_onset_eV": null, "reflectance_percent": {"450 nm": 58, "550 nm": 57, "633 nm": 58, "650 nm": 58}, "permittivity_at_633_nm": {"ε1": -5.2, "ε2": 17}, "interband_ε2": {"0.5 eV": 56, "0.75 eV": 56, "1 eV": 39, "1.25 eV": 23, "1.5 eV": 22, "2 eV": 16, "3 eV": 10, "5 eV": 4.5}, "plasmonic_quality_−ε1/ε2_at_633_nm": 0.31, "colour_CIELAB": {"L*": 80, "a*": 0, "b*": -1, "C*": 1}, "sunlight_absorbed_by_an_opaque_piece_percent": 35, "daylight_through_a_10_nm_film_percent": 26, "width_of_hyperbolic_range_eV": 0.0, "absorption_of_a_small_sphere_in_water_um2_per_um3": {"400 to 700 nm": 18, "700 to 1350 nm": 5.3}, "mean_interband_ε2_from_800_to_2500_nm": 39}, "structure": {"cell": {"a": 10.256, "b": 4.093, "c": 8.007, "beta": 107.88}, "sites": [["Y", "2a", 0, 0, 0], ["Y", "4i", 0.3281, 0, 0.3403], ["Ni", "4i", 0.3939, 0, 0.7261], ["Cu", "4i", 0.0498, 0, 0.3833], ["Cu", "4i", 0.2796, 0, 0.9425]], "relaxed_in": "r²SCAN", "starting_structure": "a calculated one from the Alexandria database"}, "ground_state": {"method": "r²SCAN", "program": "dft", "energy_above_hull_meV_per_atom": 26, "magnetic_order": "none"}, "notes_on_the_results": {"notes": ["The free electrons' plasma energy is 4.34 eV (4.8 along b, 4.5 at 32° from a and 3.6 at 50° from c). The plasmon is given for light polarised in the direction in which the crystal conducts best. That polarisation's ε₁ first rises through zero at 7.48 eV, but with an ε₂ of 2.7 that is too damped to count as a plasmon. With such a loss a zero counts only if its width is under a fifth of its energy, and this one's width is more than that energy. The lowest zero that is sharp, or has little loss, is the plasmon at 12.40 eV.", "For light polarised in the direction in which the crystal conducts best, the ε₂ of the transitions between bands is already over 1 at 0.3 eV, the lowest energy that is looked at, so no onset is given. A clear window, in which it stays under 1 just above the plasmon, is looked for only where the plasmon lies under 5 eV.", "At 633 nm, depending on the polarisation, the reflectance runs from 54 to 60%, a contrast of 6 points.", "The absorption of a small sphere of it in water has no strong, clear peak between 0.5 and 5 eV, but rises to 107 μm² per μm³ by 5 eV. The sphere's plasmon needs ε₁ near −3.5 and a small ε₂.", "From 7.49 eV to 7.56 eV, ε₁ is negative for one polarisation and positive for another. But to count as hyperbolic it has to be larger in size than ε₂ in both, and no such range is 0.05 eV wide. Within that stretch it comes nearest at 7.52 eV, where ε is −0.89 + 2.4i at 44° from a and 0.01 + 2.8i along b."]}, "run_times": {"this_property": ["r²SCAN single point with independent-particle optics (9 atoms, 450 k-points, 225-point k-mesh for the optics, 147 bands, k·p interpolation between the k-points): 55 s on 16 vCPUs (AMD EPYC)."]}}